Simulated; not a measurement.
{"formula": "Zr4Co3Cu", "space_group": "Pmm2", "property": "magnetic moments under pressure", "method": {"name": "r²SCAN, from cells of slightly less and more volume with the shape and atoms relaxed, at 0 K", "program": "dft", "known_error": "In our tests of r²SCAN on three strongly magnetic metals, the net moment's fall with pressure was within 12% of the measured one in two of them, but three times too small in YFe₂, and in 29 crystals whose d ln m/d ln V was 1 or more, another meta-GGA found no magnetic order in half, and typically differed by a factor of two in the rest."}, "notes": ["The remaining notes are on the crystal's structure and ground state.", "r²SCAN puts the magnetic metals Cr, Fe and Co too low in energy beside many of their compounds, so one that has been made can seem unstable, most of all where that element is among its competing phases.", "r²SCAN can give a metal moments that are too large, or that the real one lacks, and can choose the wrong order."], "caution": "Some of these results are doubtful; see the notes after them.", "values": {"log_moment_slope_with_log_volume": 3.57, "hydrostatic_bulk_modulus_GPa": 126}, "structure": {"cell": {"a": 3.228, "b": 4.197, "c": 9.828}, "sites": [["Zr", "1a", 0, 0, 0], ["Zr", "1b", 0, 0.5, 0.2908], ["Zr", "1c", 0.5, 0, 0.5048], ["Zr", "1d", 0.5, 0.5, 0.7744], ["Co", "1a", 0, 0, 0.7307], ["Co", "1b", 0, 0.5, 0.5564], ["Co", "1c", 0.5, 0, 0.221], ["Cu", "1d", 0.5, 0.5, 0.064]], "relaxed_in": "r²SCAN", "starting_structure": "a calculated one from the Alexandria database"}, "ground_state": {"method": "r²SCAN", "program": "dft", "energy_above_hull_meV_per_atom": 66, "magnetic_order": "antiferromagnetic"}, "notes_on_the_results": {"notes": ["With 2% less and more volume (steps of 0.02 in ln V), and the shape and atoms relaxed, in the same magnetic order, the pressure changes by +2.64 and −2.42 GPa, which is a bulk modulus of 126 GPa. Each 1% of volume changes a by 0.44%, b by 0.33% and c by 0.23%.", "The integral of the spin density's size, which is 0.51 μB per atom, changes by −7.17% when squeezed and by +7.10% when stretched, so d ln m/d ln V is 3.57.", "In this method a strain lowers the structure's energy, so it is mechanically unstable, and these results are for it with its symmetry kept."]}, "run_times": {"this_property": ["r²SCAN relaxation in a fixed cell, 6 runs (16 atoms, 336 k-points, spin-polarised): from 65 s (3 steps) to 1.7 min (4 steps) on 16 vCPUs (AMD EPYC), summing to 8.2 min."]}}